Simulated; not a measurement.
{"formula": "Ag2GeTe3", "space_group": "Cc", "property": "band gap under pressure", "method": {"name": "r²SCAN+rVV10, from cells of slightly less and more volume with the shape and atoms relaxed, at 0 K", "program": "dft", "known_error": "In our tests of r²SCAN on nine mostly stiff crystals without moments, the gap's dE/d ln V was on average 1.0 eV from the measured one and its dE/dP 7 meV per GPa, though a soft crystal's error per GPa can be many times that."}, "notes": ["The values leave out spin–orbit coupling.", "The remaining notes are on the crystal's structure and ground state.", "r²SCAN+rVV10 puts Cu's and Ag's filled d levels too high, so such a compound's gap is typically 0.6 to 1.1 eV too narrow, and can close.", "With spin–orbit coupling a gap in r²SCAN+rVV10 is usually too narrow, so it needn't be nearer the real one than the gap without."], "caution": "Some of these results are doubtful; see the notes after them.", "values": {"gap_slope_with_pressure_meV_per_GPa": null, "gap_slope_with_log_volume_eV": null, "least_direct_gap_slope_with_log_volume_eV": null, "hydrostatic_bulk_modulus_GPa": null}, "structure": {"cell": {"a": 7.511, "b": 13.495, "c": 7.538, "beta": 106.66}, "sites": [["Ag", "4a", 0, 0.0948, 0], ["Ag", "4a", 0.048, 0.2653, 0.5526], ["Ge", "4a", 0.0453, 0.4183, 0.0455], ["Te", "4a", 0.4252, 0.2384, 0.6688], ["Te", "4a", 0.4015, 0.4154, 0.1215], ["Te", "4a", 0.3971, 0.073, 0.175]], "relaxed_in": "r²SCAN+rVV10", "starting_structure": "a calculated one from the Open Quantum Materials Database"}, "ground_state": {"method": "r²SCAN+rVV10", "program": "dft", "energy_above_hull_meV_per_atom": 13, "band_gap_eV": 0.18, "band_gap_with_spin_orbit_eV": 0.0, "magnetic_order": "none"}, "notes_on_the_results": {"notes": ["Under pressure the structure rearranges, with atoms moving by up to 0.07 Å, so the numbers that follow may be far off, and don't count as results. With 1% less and more volume (steps of 0.01 in ln V), and the shape and atoms relaxed, the pressure changes by +0.29 and −0.35 GPa, which is a bulk modulus of 32.0 GPa. Each 1% of volume changes a by 0.64%, b by 0.08% and c by 0.56%, and the angles too. The r²SCAN+rVV10 gap changes by +58 meV when squeezed and by −39 meV when stretched. Those make no single slope. The squeezed side alone gives a dE/d ln V of −5.84 eV and the stretched side −3.93, and neither counts as a result. The least direct gap changes by +51 meV when squeezed and by −33 meV when stretched. Those make no single slope. The squeezed side alone gives a dE/d ln V of −5.13 eV and the stretched side −3.26, and neither counts as a result.", "The remaining notes are on the crystal's structure and ground state.", "The crystal's relaxation moved far from the starting structure."]}, "run_times": {"this_property": ["r²SCAN+rVV10 relaxation in a fixed cell, 9 runs (12 atoms, 5×5×5 k-mesh): from 17 s (1 step) to 76 s (6 steps) on 16 vCPUs, summing to 6.7 min.", "r²SCAN+rVV10 single point with band energies, 3 runs (12 atoms, bands at 97 k-points): from 23 s to 29 s (both of those: 4×4×4 k-mesh) on 16 vCPUs (AMD EPYC), summing to 81 s.", "Together these used 2.2 vCPU-hours."]}}